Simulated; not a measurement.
{"formula": "SrNi3As2", "space_group": "C2/m", "property": "relaxed structure and formation energy", "method": {"name": "r²SCAN", "program": "dft", "known_error": "On compounds other than oxides and halides in our tests, it missed measured formation enthalpies by 0.06 eV per atom and volumes by 1.6% on average. Its competing phases and elements may have used any of our builds. Put on one zero, their energies agreed within 0.13 meV per atom in nine of ten, but about one magnetic run in fifty ended in another state."}, "notes": ["A learned potential took the relaxation's first steps, and DFT finished it. No distortion of lower symmetry was looked for, except any that an order of spins or orbitals brings, so the crystal may be unstable against one.", "The hull is built from a list of measured and predicted phases of these elements, in the same method. Most of those were relaxed by a learned potential and then loosely by DFT, which in a few left the potential's cell as it was.", "In our tests the cohesive energies of 22 transition metals missed by 0.4 eV per atom on average, and a compound carries its elements' errors in proportion.", "The states at the Fermi level are averaged over about 0.1 eV.", "A label such as Ni1 counts that element's sites, in the structure's order.", "Our list of phases has no other structure of this formula, so none was compared."], "values": {"formation_energy_eV_per_atom": -0.587, "energy_above_hull_meV_per_atom": 47, "cohesive_energy_eV_per_atom": 4.17, "band_gap_eV": 0.0, "states_at_fermi_level_per_eV_per_atom": 0.75, "unenhanced_sommerfeld_coefficient_mJ_per_K2_per_mol_of_atoms": 1.76, "density_g_per_cm3": 6.91, "volume_Å3_per_atom": 16.57, "magnetic_order": "none", "dimensions_of_bonding": 3, "is_polar": false, "nearest_neighbours_Å": {"Ni–As": 2.29, "Sr–As": 3.15}, "neighbours": {"Sr": "7 As at 3.15 to 3.24 Å", "Ni1": "3 As (2 at 2.29 and 1 at 2.31 Å) and 7 Ni at 2.46 to 2.79 Å", "Ni2": "4 As (1 at 2.35, 1 at 2.36 and 2 at 2.52 Å) and 5 Ni (1 at 2.47, 2 at 2.59 and 2 at 2.79 Å) [NiAs₄ tetrahedron, angles 100 to 118°]", "Ni3": "3 As (1 at 2.31 and 2 at 2.43 Å) and 6 Ni at 2.47 to 2.72 Å [1 more As at 2.94 Å]", "As1": "6 Ni at 2.31 to 2.52 Å and 3 Sr (2 at 3.15 and 1 at 3.24 Å)", "As2": "4 Ni (2 at 2.29, 1 at 2.31 and 1 at 2.36 Å) and 4 Sr (2 at 3.19 and 2 at 3.23 Å)"}, "shortest_distances_of_other_pairs_Å": {"Sr–Ni": 3.34, "Sr–Sr": 3.87}, "lowest_mixture_of_other_formulas": [{"formula": "SrNi5As3", "space_group": "Cmcm", "share_of_atoms": 0.833, "formation_energy_eV_per_atom": -0.551, "structure_is_from": "the Materials Project"}, {"formula": "Sr4As3", "space_group": "Pbam", "share_of_atoms": 0.13, "formation_energy_eV_per_atom": -1.353, "structure_is_from": "the Materials Project"}, {"formula": "Ni", "share_of_atoms": 0.037}], "energy_above_that_mixture_meV_per_atom": 47}, "structure": {"cell": {"a": 15.043, "b": 3.872, "c": 7.452, "beta": 113.59}, "sites": [["Sr", "4i", 0.1463, 0, 0.0605], ["Ni", "4i", 0.0453, 0, 0.3944], ["Ni", "4i", 0.3126, 0, 0.5495], ["Ni", "4i", 0.4119, 0, 0.3544], ["As", "4i", 0.1897, 0, 0.6685], ["As", "4i", 0.4745, 0, 0.7815]], "relaxed_in": "r²SCAN", "before_relaxation": {"source": "a calculated one from the Alexandria database", "space_group": "C2/m", "cell": {"a": 15.142, "b": 3.902, "c": 7.499, "beta": 113.65}, "sites": [["Sr", "4i", 0.1477, 0, 0.0619], ["Ni", "4i", 0.0455, 0, 0.3911], ["Ni", "4i", 0.3134, 0, 0.5502], ["Ni", "4i", 0.412, 0, 0.3507], ["As", "4i", 0.1893, 0, 0.6695], ["As", "4i", 0.4752, 0, 0.7881]]}}, "notes_on_the_results": {"notes": ["Through its 7 As, Sr shares faces with 3 Sr, edges with 4 Sr and 8 Ni, and corners with 18 Ni. Through its 3 As, Ni1 shares edges with 2 Sr and 2 Ni, and corners with 7 Sr and 7 Ni (Ni–As–Ni 66 to 115°). Through its 4 As, Ni2 shares edges with 3 Sr and 5 Ni, and corners with 7 Sr and 8 Ni (Ni–As–Ni 100 to 136°). Through its 3 As, Ni3 shares edges with 3 Sr and 1 Ni, and corners with 4 Sr and 11 Ni (Ni–As–Ni 66 to 136°).", "The formation energy is relative to fcc Sr (ferromagnetic in r²SCAN, unlike the real metal; the moments lower that metal by about 8 meV per Sr atom), ferromagnetic fcc Ni and black As (not its usual form).", "The relaxed crystal is itself among the listed phases, one from Alexandria.", "No lower state came from starting with parallel or opposed spins."]}, "run_times": {"relaxation_and_ground_state": ["The learned potential PET-OMat, first guess at the structure, which DFT may not use (12 atoms): 7 s on 4 vCPUs (AMD EPYC).", "r²SCAN single point, 2 runs (12 atoms): 18 s (48 k-points, spin-polarised) and 20 s (200 k-points, light settings) on 4 vCPUs (AMD EPYC).", "r²SCAN single point, 10 runs (12 atoms): from 9 s to 21 s (both of those: 200 k-points, spin-polarised, light settings) on 16 vCPUs (AMD EPYC), summing to 2.4 min.", "r²SCAN relaxation (12 atoms, 200 k-points, 5 steps): 14 s on 16 vCPUs (AMD EPYC).", "r²SCAN single point with band energies (12 atoms, 240 k-points, bands at 325 k-points): 21 s on 16 vCPUs (AMD EPYC).", "Together these used 51 vCPU-minutes."]}}